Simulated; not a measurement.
{"property": "hyperfine couplings of a paramagnetic defect, as ESR and ENDOR would see them", "host": "hexagonal La₂O₃", "formula": "La2O3", "defect": "F on a site of O next to a vacancy of O", "symbol": "F_O–v_O", "charge": -3, "spin_S": "1", "lies_on": "site 1 of O's 2 kinds (6 La at a mean 2.73 Å in the crystal) and site 2 of O's 2 kinds (4 La at a mean 2.39 Å in the crystal)", "method": "Every coupling is calculated by DFT, and not measured, in the plane-wave PAW program VASP 6.6.1 (a patched build), with the tensors as in Szász, Hornos, Marsman and Gali (Phys. Rev. B 88, 075202). Each is under its method's name: the screened hybrid HSE06; DD-PBE0, an unscreened hybrid with a share of 1/ε∞ = 0.225 of exact exchange (with ε∞ from r²SCAN in our DFT code); the meta-GGA r²SCAN; or the GGA PBEsol. With less exact exchange a trapped carrier tends to spread further. The cell has 120 sites, on r²SCAN's lattice from our DFT code, with the Γ point alone, a cutoff of 400 eV and the PAW files F, La_GW and O. The starting structure and the spin came from an earlier search over sites, shapes and spins, in r²SCAN and HSE06 in our DFT code. HSE06 relaxed it at that spin, aiming at forces under 0.05 eV/Å. Each method was then made self-consistent at that one structure and spin, from HSE06's orbitals. The contact term includes VASP's perturbative term for the core's polarisation at F and O, which VASP finds with a GGA's potential in every method. It leaves out the frozen core's polarisation at La. No quadrupole coupling is given for La, as the field gradient there depends too much on the PAW file or on spin–orbit coupling. No zero-field splitting is given, since this method can't give one for spins on heavier atoms or on separate anions. The calculation is scalar-relativistic, with no spin–orbit coupling, and so has no g shift and no orbital term. It has no vibrations either. Nuclear spins, moments and abundances are from EasySpin's table, after Stone (IAEA INDC(NDS)-0658 and 0650).", "lab_check": "Couplings of a host's own d metal, or of a guest like it, with spin in its d shell are hardly checked, and may be as poor as those of other transition metals. For transition-metal guests' own nuclei, the method missed its check against 28 measured couplings: HSE06's median error in a coupling's size was 39%, with 8 within 30%. DD-PBE0's was 39%, r²SCAN's 51% and PBEsol's 48%. Even the 16 d³ and d⁵ ions of V to Fe, which have little orbital moment, were all too small in size in HSE06, by 30 to 57%. The 5 d⁷ and d⁸ ions of Co, Ni and Cu, whose orbital term is left out, were all too large, by 15 to 216%. For nuclei other than transition-metal guests' own, the method passed its check against 73 measured couplings of 45 centres: HSE06's median error in a coupling's size was 7%, with 65 within 30%. DD-PBE0's was 7%, r²SCAN's 10% and PBEsol's 19%. HSE06's median error in 16 measured quadrupole couplings' sizes was 8%, and 58 of 71 centres had the point group of their source's model. Signs weren't checked, and many of the measured values were read from abstracts or from others' tables. Another 8 measured centres have no finished calculation.", "known_error": "In tests in HSE06 on a few centres, the largest coupling of the atom with the most spin changed by up to 7% in a cell twice as large (5 centres, in SiC, AlN, Si₃N₄ and HfO₂), by up to 3% with a higher cutoff and finer grids (9 centres), and by under 1% when relaxed further (10). In the first two of those tests, weaker couplings changed by up to 11% and 6%. All of those were at the Γ point. For five more centres in smaller cells of InGaZnO₄, In₂O₃ and ZnO, three of them at a mean-value point, the higher cutoff and finer grids changed none by over 4%. In narrower gaps the spin reaches further, and the errors are larger: for Se⁺ in Si, in PBEsol, 512 sites on a mesh changed the nearest Si's coupling by about 20%, and a weaker one by over a factor of two. Each PAW file was tested on a few small radicals or free ions, against all-electron X2C in PySCF in the same functional, with the coupling's operator by our own code. Each isotope below has VASP's error in a for the worst test with s-like spin, and for the worst with pure p or d spin, whose a comes from polarisation alone, where there was such a test. Those errors are percentages of the all-electron HSE06 value, and a positive one lies on the side away from zero. With p or d spin, much of r²SCAN's and PBEsol's difference from HSE06 in a is this error in the core's treatment, so b and the atoms' spins compare the functionals more fairly. The field gradients weren't tested in that way. Quadrupole couplings of B, Zn, Ga, Ge and In may be somewhat off. Searching 61 defects again, with three times the random moves, found a lower state at 7 of their 183 stable charges (4%).", "definitions": "Couplings are for H = S·A·I, with the state's whole spin S, and include the sign of the isotope's magnetic moment. The isotropic part a is the contact term. The axial part b is half of the dipolar principal value of largest size, so an axial tensor has a + 2b along its axis and a − b across it. At g = 2, 28.0 MHz splits a line by 1 mT. Vzz is the electric field gradient's principal value of largest size, and η is |Vxx − Vyy|/|Vzz|. In the methods other than HSE06, b and Vzz are from the principal values whose axes lie nearest to HSE06's. An atom's spin is the net spin, in electrons, of all the space that is nearer to it than to any other atom, so a vacancy's is shared among its neighbours. The parts by angular momentum are those within its PAW sphere, which misses much of a diffuse orbital and can take in some of a neighbour's. Places are in Å from the defect's middle. They and the axes are in the Cartesian frame of the primitive cell below. A small v is a vacancy.", "notes": ["Another state, with S = 0, was relaxed too, though not fully, and in HSE06 lies 0.03 eV above this one, which is too close to tell which is the ground state.", "Spin lies in the d shell of La. Except in high-spin d⁵ and octahedral d³, the missing orbital term can change its couplings by up to a factor of three, or even their sign."], "structure_in_HSE06": {"in_words": "One F lies on a 6-fold site of O, with 6 La at 2.64 to 2.95 Å and 5 O at 2.98 to 3.09 Å. A 4-fold site of O is empty, 3.30 Å from the F.", "atoms_as_element_x_y_z_spin": ["F 0.00 -1.23 1.10 0.07", "La 0.03 3.37 -0.57 0.23", "La 1.91 0.21 -0.60 0.24", "La -1.93 0.17 -0.57 0.36", "La 0.05 1.27 -3.51 0.11", "La 0.00 -3.33 -0.51 0.03", "La -2.03 -2.23 2.61 0.00", "La 2.05 -2.23 2.61 0.00", "La 0.01 1.35 2.52 0.16", "O 0.01 -3.27 3.27 0.00", "O -2.04 0.07 -2.99 0.12", "O -1.98 -2.18 -1.04 0.06", "O 1.99 -2.19 -1.05 0.05", "O -1.91 0.08 3.14 0.00", "O 1.92 0.07 3.13 0.00", "O 2.08 0.00 -3.07 0.05", "O -0.05 3.64 -3.09 0.05", "O 2.04 2.44 1.09 0.04", "O -2.05 2.43 1.11 0.06", "O -1.95 -4.42 1.11 0.00", "O 1.97 -4.42 1.11 0.00"]}, "spin_on_all_atoms_by_element": {"HSE06": {"F": 0.07, "La": 1.3, "O": 0.63}, "DD-PBE0": {"F": 0.07, "La": 1.3, "O": 0.63}, "r²SCAN": {"F": 0.07, "La": 1.33, "O": 0.6}, "PBEsol": {"F": 0.06, "La": 1.35, "O": 0.59}}, "isotopes": {"¹⁹F": {"I": "1/2", "γ/2π_MHz/T": 40.078, "natural_abundance_percent": 100.0, "tests_on_radicals": {"with s-like spin": {"all_electron_a_in_HSE06_MHz": 999, "VASP's_error_percent": {"HSE06": -1, "r²SCAN": 7, "PBEsol": 0}}, "with pure p spin": {"all_electron_a_in_HSE06_MHz": 153, "VASP's_error_percent": {"HSE06": 32, "r²SCAN": 205, "PBEsol": 59}}, "VASP's_error_in_b_in_HSE06_percent": 1}}, "¹³⁹La": {"I": "7/2", "γ/2π_MHz/T": 6.061, "Q_barn": 0.2, "natural_abundance_percent": 99.91, "tests_on_radicals": {"with pure d spin": "none", "with s-like spin": {"all_electron_a_in_HSE06_MHz": 2920, "VASP's_error_percent": {"HSE06": -8, "r²SCAN": -11, "PBEsol": -17}}, "VASP's_error_in_b_in_HSE06_percent": -2}}, "¹⁷O": {"I": "5/2", "γ/2π_MHz/T": -5.774, "Q_barn": -0.0256, "natural_abundance_percent": 0.038, "tests_on_radicals": {"with s-like spin": {"all_electron_a_in_HSE06_MHz": -275, "VASP's_error_percent": {"HSE06": 3, "r²SCAN": 15, "PBEsol": 6}}, "with pure p spin": {"all_electron_a_in_HSE06_MHz": -58.8, "VASP's_error_percent": {"HSE06": 5, "r²SCAN": 69, "PBEsol": 19}}, "VASP's_error_in_b_in_HSE06_percent": 2}}}, "about_the_shells": "No symmetry was imposed on the runs. The approximate point group has those of the crystal's operations that keep the nearby atoms within 0.07 Å (0.2 Å in a flexible network, if its bonds match), and the main spins and their couplings within 15%, in HSE06 or on a mesh if one was run. Spins and tensors are averaged over it, since the supercell and its k-point often have less symmetry than the defect. Where they split like nuclei by more than that, the group found is too low. A shell is the nuclei of one element that lie about as far from the defect's middle and whose principal values match within about 5% of the largest, by symmetry or by chance. Its values are their mean, and its place, neighbours and axis are those of one of them. Only the defect's own atoms, those with the most spin and the most strongly coupled are given, and none that lies nearly as close to the defect's image in the next cell. The values are for one frozen structure, whose spin can be gathered on fewer atoms than ESR finds. A real centre that hops or tunnels between like distortions shows their average, and one on another of the host's sites may differ.", "approximate_point_group": "C1", "shells": [{"nucleus": "¹⁹F", "count": 1, "role": "the defect's own", "place_Å": "0.00 -1.23 1.10", "from_the_nearest_atom_with_the_most_spin_Å": 2.91, "neighbours": "6 La at 2.64 to 2.95 Å and 1 O at 2.98 Å", "spin_on_each_atom": {"HSE06": 0.072, "DD-PBE0": 0.072, "r²SCAN": 0.067, "PBEsol": 0.058}, "spin_in_its_sphere_in_HSE06": {"s": 0.001, "p": 0.004}, "isotropic_a_MHz": {"HSE06": 39.1, "DD-PBE0": 38.3, "r²SCAN": 36.4, "PBEsol": 22.7}, "core's_part_of_a_in_HSE06_MHz": -2.95, "axial_b_MHz": {"HSE06": 4.81, "DD-PBE0": 4.75, "r²SCAN": 5.41, "PBEsol": 3.05}, "principal_values_in_HSE06_MHz": [48.7, 36.3, 32.2], "axis_of_b_in_HSE06": "0.01 0.98 -0.18"}, {"nucleus": "¹³⁹La", "count": 1, "place_Å": "0.01 1.35 2.52", "from_the_nearest_atom_with_the_most_spin_Å": 3.83, "neighbours": "6 O at 2.31 to 2.72 Å and 1 F at 2.95 Å", "spin_on_each_atom": {"HSE06": 0.158, "DD-PBE0": 0.157, "r²SCAN": 0.164, "PBEsol": 0.144}, "spin_in_its_sphere_in_HSE06": {"s": 0.005, "p": 0.011, "d": 0.04, "f": 0.016}, "isotropic_a_MHz": {"HSE06": 115, "DD-PBE0": 114, "r²SCAN": 117, "PBEsol": 94.6}, "axial_b_MHz": {"HSE06": 12.5, "DD-PBE0": 12.6, "r²SCAN": 11.8, "PBEsol": 10.8}, "principal_values_in_HSE06_MHz": [140, 103, 103], "axis_of_b_in_HSE06": "0.00 0.21 0.98"}, {"nucleus": "¹³⁹La", "count": 1, "place_Å": "1.91 0.21 -0.60", "from_the_nearest_atom_with_the_most_spin_Å": 3.84, "neighbours": "5 O at 2.36 to 3.12 Å and 1 F at 2.94 Å", "spin_on_each_atom": {"HSE06": 0.239, "DD-PBE0": 0.237, "r²SCAN": 0.245, "PBEsol": 0.221}, "spin_in_its_sphere_in_HSE06": {"s": 0.003, "p": 0.011, "d": 0.082, "f": 0.012}, "isotropic_a_MHz": {"HSE06": 55.3, "DD-PBE0": 53.0, "r²SCAN": 85.2, "PBEsol": 35.7}, "axial_b_MHz": {"HSE06": 6.86, "DD-PBE0": 6.89, "r²SCAN": 7.32, "PBEsol": 6.08}, "principal_values_in_HSE06_MHz": [69.0, 54.4, 42.4]}, {"nucleus": "¹³⁹La", "count": 1, "role": "the one with the most spin in HSE06", "place_Å": "-1.93 0.17 -0.57", "neighbours": "5 O at 2.35 to 3.01 Å and 1 F at 2.91 Å", "spin_on_each_atom": {"HSE06": 0.36, "DD-PBE0": 0.357, "r²SCAN": 0.372, "PBEsol": 0.35}, "spin_in_its_sphere_in_HSE06": {"s": 0.004, "p": 0.014, "d": 0.125, "f": 0.02}, "isotropic_a_MHz": {"HSE06": 60.2, "DD-PBE0": 56.8, "r²SCAN": 104, "PBEsol": 55.6}, "axial_b_MHz": {"HSE06": -3.88, "DD-PBE0": -3.9, "r²SCAN": -4.04, "PBEsol": -3.43}, "principal_values_in_HSE06_MHz": [66.7, 61.5, 52.5], "axis_of_b_in_HSE06": "-0.25 0.04 0.97"}, {"nucleus": "¹³⁹La", "count": 1, "place_Å": "0.03 3.37 -0.57", "from_the_nearest_atom_with_the_most_spin_Å": 3.75, "neighbours": "6 O at 2.41 to 3.16 Å", "spin_on_each_atom": {"HSE06": 0.231, "DD-PBE0": 0.23, "r²SCAN": 0.241, "PBEsol": 0.232}, "spin_in_its_sphere_in_HSE06": {"s": 0.003, "p": 0.01, "d": 0.08, "f": 0.011}, "isotropic_a_MHz": {"HSE06": 43.0, "DD-PBE0": 41.3, "r²SCAN": 71.5, "PBEsol": 39.6}, "axial_b_MHz": {"HSE06": 5.59, "DD-PBE0": 5.65, "r²SCAN": 6.09, "PBEsol": 6.0}, "principal_values_in_HSE06_MHz": [54.2, 42.9, 32.0]}, {"nucleus": "¹³⁹La", "count": 1, "place_Å": "0.05 1.27 -3.51", "from_the_nearest_atom_with_the_most_spin_Å": 3.71, "neighbours": "6 O at 2.41 to 2.94 Å", "spin_on_each_atom": {"HSE06": 0.109, "DD-PBE0": 0.109, "r²SCAN": 0.09, "PBEsol": 0.123}, "spin_in_its_sphere_in_HSE06": {"p": 0.005, "d": 0.042, "f": 0.006}, "isotropic_a_MHz": {"HSE06": -12.7, "DD-PBE0": -12.8, "r²SCAN": -14.9, "PBEsol": -0.64}, "axial_b_MHz": {"HSE06": -3.3, "DD-PBE0": -3.36, "r²SCAN": -3.21, "PBEsol": -3.1}, "principal_values_in_HSE06_MHz": [-19.3, -10.1, -8.68], "axis_of_b_in_HSE06": "0.77 0.43 0.47"}, {"nucleus": "¹⁷O", "count": 1, "place_Å": "0.01 1.28 4.96", "from_the_nearest_atom_with_the_most_spin_Å": 5.97, "neighbours": "4 La at 2.36 to 2.45 Å", "spin_on_each_atom": {"HSE06": 0.007, "DD-PBE0": 0.007, "r²SCAN": 0.006, "PBEsol": 0.006}, "spin_in_its_sphere_in_HSE06": {"s": 0.001, "p": 0.003}, "isotropic_a_MHz": {"HSE06": -3.86, "DD-PBE0": -3.79, "r²SCAN": -3.71, "PBEsol": -2.78}, "core's_part_of_a_in_HSE06_MHz": 0.21, "axial_b_MHz": {"HSE06": -0.4, "DD-PBE0": -0.4, "r²SCAN": -0.35, "PBEsol": -0.28}, "principal_values_in_HSE06_MHz": [-4.65, -3.49, -3.43], "axis_of_b_in_HSE06": "-0.04 -0.26 0.97", "quadrupole_coupling_eQVzz/h_MHz": {"HSE06": 0.38, "DD-PBE0": 0.38, "r²SCAN": 0.38, "PBEsol": 0.4}, "η_in_HSE06": 0.99}, {"nucleus": "¹⁷O", "count": 1, "place_Å": "-2.04 0.07 -2.99", "from_the_nearest_atom_with_the_most_spin_Å": 2.43, "neighbours": "4 La at 2.30 to 2.46 Å", "spin_on_each_atom": {"HSE06": 0.118, "DD-PBE0": 0.118, "r²SCAN": 0.111, "PBEsol": 0.102}, "spin_in_its_sphere_in_HSE06": {"p": 0.022}, "isotropic_a_MHz": {"HSE06": -1.59, "DD-PBE0": -1.51, "r²SCAN": -3.3, "PBEsol": -0.04}, "core's_part_of_a_in_HSE06_MHz": 2.05, "axial_b_MHz": {"HSE06": 1.47, "DD-PBE0": 1.47, "r²SCAN": 1.46, "PBEsol": 1.2}, "principal_values_in_HSE06_MHz": [-4.43, -1.69, 1.34], "quadrupole_coupling_eQVzz/h_MHz": {"HSE06": -1.21, "DD-PBE0": -1.22, "r²SCAN": -1.16, "PBEsol": -1.09}, "η_in_HSE06": 0.88}], "agreement_between_methods": {"about": "Each is against HSE06. The overlap is 1 − Σ|s − s′|/Σ(|s| + |s′|) over all atoms, and is 1 where their spins are the same. The counts and the mean are over the shells above that have a principal value of 5 MHz or more in HSE06, and the mean is of the changes' sizes, in the principal value whose axis lies nearest to that of HSE06's largest. DD-PBE0 has nearly HSE06's share of exact exchange in this host, so their agreement is little test.", "DD-PBE0": {"overlap_of_the_atoms'_spins": 1.0, "shells_with_the_same_sign_of_a": "6 of 6", "same_strongest_shell": true, "mean_change_in_the_largest_principal_value_percent": 3}, "r²SCAN": {"overlap_of_the_atoms'_spins": 0.97, "shells_with_the_same_sign_of_a": "6 of 6", "same_strongest_shell": true, "mean_change_in_the_largest_principal_value_percent": 30}, "PBEsol": {"overlap_of_the_atoms'_spins": 0.94, "shells_with_the_same_sign_of_a": "6 of 6", "same_strongest_shell": true, "mean_change_in_the_largest_principal_value_percent": 28}}, "host_crystal": {"space_group": "P-3m1", "primitive_cell_Å": ["3.9352 0.0000 0.0000", "-1.9676 3.4080 0.0000", "0.0000 0.0000 6.1270"], "supercell_matrix": [[2, 4, 0], [2, -2, 0], [-1, -2, -2]], "nearest_image_Å": 13.6}, "run_times": ["a rough start in PBEsol or PBEsol+U, an HSE06 relaxation, and the couplings in HSE06 and then in the three other methods, in VASP (119 atoms): 14,585 s on 16 vCPUs (AMD EPYC).", "a rough start in PBEsol or PBEsol+U and an HSE06 relaxation of the other state, in VASP (119 atoms): 27,615 s on 16 vCPUs (AMD EPYC)."]}